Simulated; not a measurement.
{"formula": "CuPaBO5", "space_group": "C2/c", "property": "effective masses", "method": {"name": "r²SCAN without spin–orbit coupling or phonons, as the bare bands' conductivity masses, averaged over each edge's carriers at 300 K", "program": "The DFT code and BoltzTraP2 26.3.1"}, "notes": ["A carrier's mass is the harmonic mean over directions.", "The distance to the next band is the least at one k-point, among the states within 0.1 eV of the edge.", "The moments are held in their order, which a real crystal may have lost at 300 K. Another order, even of nearly the same energy, can halve or double a heavy mass.", "In reality an actinide's 5f bands are much changed by spin–orbit coupling and by correlation, which are left out, so the figures for any edge that is made of them are only a rough guide.", "The remaining notes are on the crystal's structure and ground state.", "Few compounds of Pa have been made, so a missing competing phase is likelier than usual.", "r²SCAN binds monovalent Cu in oxides too weakly against divalent Cu and the metal, by about 0.1 eV for each Cu atom in our test against measurement. So it makes Cu₂O unstable against CuO and Cu, though the real one is stable.", "r²SCAN can choose the wrong magnetic order, or give one to a crystal that really has none."], "caution": "Some of these results are doubtful; see the notes after them.", "structure": {"cell": {"a": 6.5, "b": 8.408, "c": 6.423, "beta": 97.49}, "sites": [["Cu", "4a", 0, 0, 0], ["Pa", "4e", 0, 0.3721, 0.25], ["B", "4e", 0, 0.7327, 0.25], ["O", "4e", 0, 0.1269, 0.25], ["O", "8f", 0.0824, 0.3768, 0.9206], ["O", "8f", 0.1573, 0.1622, 0.6749]], "relaxed_in": "r²SCAN", "starting_structure": "a calculated one from the Alexandria database"}, "values": {"electron_mass_mₑ": 8.3, "electron_masses_by_direction_mₑ": {"at 16° from the normal to the ab plane": 6.2, "along b": 9.5, "at 16° from a": 11}, "electron_density_of_states_mass_mₑ": 5.8, "effective_density_of_conduction_states_at_300_K_per_cm3": 3.5e+20, "distance_to_the_next_conduction_band_of_its_spin_eV": 0.04, "hole_mass_mₑ": 4.7, "hole_masses_by_direction_mₑ": {"along [101]": 3.2, "along b": 3.9, "at 2° from [10−1]": 13}, "hole_density_of_states_mass_mₑ": 6.7, "effective_density_of_valence_states_at_300_K_per_cm3": 4.4e+20, "distance_to_the_next_valence_band_of_its_spin_eV": 0.0}, "ground_state": {"method": "r²SCAN", "program": "dft", "energy_above_hull_meV_per_atom": 60, "magnetic_order": "antiferromagnetic"}, "notes_on_the_results": {"notes": ["The gap of these bands, 1.50 eV, is well under HSE06's, 3.73, but HSE06 can overstate the gaps of such compounds, so either may be the nearer.", "The magnetic cell is twice as large as the crystal's primitive cell. That folds the bands, so the next band can be the same one, brought from another wavevector.", "The remaining notes are on the crystal's structure and ground state.", "Without a U, the gap in r²SCAN of a compound with moments on an open d shell can be several times too narrow."], "on_the_method": {"known_error": "We have no test on magnets or on bands as narrow as its electrons' and holes', whose masses depend strongly on the functional, and whose real carriers often hop as small polarons."}}, "run_times": {"this_property": ["r²SCAN single point with band energies, 6 runs (32 atoms, 120 k-points, spin-polarised): from 29 s (bands at 1 k-point) to 3.8 min (bands at 320 k-points) on 16 vCPUs (Intel Xeon), summing to 10 min.", "BoltzTraP2, band interpolation and Boltzmann transport (32 atoms, 8 bands, 356 irreducible k-points): 5 s on 4 vCPUs (Intel Xeon).", "Together these used 2.7 vCPU-hours."]}}